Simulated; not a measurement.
{"formula": "C13H16F3NO", "space_group": "P-1", "property": "orbital make-up of the electronic states", "method": {"name": "r²SCAN+rVV10, with Löwdin's projections of the states", "program": "our DFT code", "known_error": "In our tests on 61 crystals, our DFT code and VASP agreed within 0.05 eV on a centre and 1 point on a share nine times in ten, but another choice of orbitals often changes a share by 10 to 60% of itself, and typically moves a centre by 0.1 eV, or by 0.3 for an early metal's d and 0.7 for a metal's p."}, "notes": ["Our DFT code projects the states on free atoms' orbitals, made orthogonal by Löwdin's method, and our own script averages over energy, so counts and shares are approximate.", "A shell's centre is the mean energy of the middle 80% of its filled states, over all its element's atoms, and its marks are the means around their 10% and 90% points. Its count includes its share of the bonds, so a formally empty shell has one too.", "What a shell has below the lowest energy that is counted, as in the 2s bands of N, O and F, is left out, so its count can be short.", "Energies are from the valence-band top, and states are counted down to −12 eV. A shell may have gaps between its marks, so its centre is a mean and needn't be a level. Weight in a distant band can pull a mark far out, and the centre too.", "The shares of the highest filled and the lowest empty state are means over any states that are degenerate with them. Those within 0.3 eV can differ, since a flatter band nearby can outweigh that state.", "The rest of the states lies in shells that aren't named, such as most elements' outer s, or in no orbital, as between the atoms.", "The remaining notes are on the crystal's structure and ground state.", "In a crystal of molecules, the gap in r²SCAN+rVV10 was typically 35 to 45% narrower than by G₀W₀ in our tests."], "structure": {"cell": {"a": 4.705, "b": 11.365, "c": 12.528, "alpha": 101.86, "beta": 99.71, "gamma": 102.66}, "sites": [["C", "2i", 0.0865, 0.3963, 0.1921], ["C", "2i", 0.1046, 0.6892, 0.5303], ["C", "2i", 0.1334, 0.8574, 0.424], ["C", "2i", 0.1673, 0.3199, 0.0949], ["C", "2i", 0.1704, 0.0287, 0.3221], ["C", "2i", 0.1919, 0.1991, 0.0941], ["C", "2i", 0.1896, 0.7315, 0.4296], ["C", "2i", 0.2367, 0.3727, 0.0087], ["C", "2i", 0.2391, 0.905, 0.3286], ["C", "2i", 0.2895, 0.134, 0.0067], ["C", "2i", 0.2879, 0.0803, 0.2317], ["C", "2i", 0.3368, 0.3077, 0.9226], ["C", "2i", 0.3646, 0.1884, 0.9222], ["H", "2i", 0.0688, 0.9792, 0.6894], ["H", "2i", 0.0821, 0.8556, 0.7997], ["H", "2i", 0.1063, 0.1498, 0.5847], ["H", "2i", 0.1358, 0.327, 0.4746], ["H", "2i", 0.0657, 0.6618, 0.3523], ["H", "2i", 0.1632, 0.6027, 0.5367], ["H", "2i", 0.2188, 0.7595, 0.6082], ["H", "2i", 0.1338, 0.8356, 0.2491], ["H", "2i", 0.2445, 0.9263, 0.5037], ["H", "2i", 0.2165, 0.4659, 0.0099], ["H", "2i", 0.2791, 0.0988, 0.4013], ["H", "2i", 0.3047, 0.0402, 0.0053], ["H", "2i", 0.3914, 0.35, 0.8561], ["H", "2i", 0.4406, 0.1355, 0.8557], ["H", "2i", 0.4265, 0.737, 0.4321], ["H", "2i", 0.4801, 0.9161, 0.3393], ["O", "2i", 0.4733, 0.9319, 0.7906], ["N", "2i", 0.1192, 0.144, 0.1804], ["F", "2i", 0.0535, 0.5064, 0.1746], ["F", "2i", 0.1719, 0.6611, 0.7859], ["F", "2i", 0.2982, 0.4234, 0.2873]], "relaxed_in": "r²SCAN+rVV10", "starting_structure": "a measured one from the Crystallography Open Database"}, "values": {"filled_shells": {"C 2p": {"electrons_per_atom": 2.8, "centre_eV": -4.42, "lower_mark_eV": -9.1, "upper_mark_eV": -1.2}, "H 1s": {"electrons_per_atom": 0.7, "centre_eV": -4.75, "lower_mark_eV": -9.5, "upper_mark_eV": -1.9}, "O 2p": {"electrons_per_atom": 4.7, "centre_eV": -2.75, "lower_mark_eV": -6.6, "upper_mark_eV": -0.2}, "N 2p": {"electrons_per_atom": 3.8, "centre_eV": -5.31, "lower_mark_eV": -9.8, "upper_mark_eV": -0.3}, "F 2p": {"electrons_per_atom": 5.2, "centre_eV": -5.7, "lower_mark_eV": -9.2, "upper_mark_eV": -3.9}}, "shares_within_0.3_eV_of_the_valence_band_top_percent": {"C 2p": 51, "O 2p": 25, "N 2p": 21, "H 1s": 1, "F 2p": 1, "the rest": 2}, "shares_within_0.3_eV_of_the_conduction_band_bottom_percent": {"C 2p": 86, "O 2p": 4, "F 2p": 2, "H 1s": 2, "the rest": 6}, "shares_of_the_highest_filled_state_percent": {"C 2p": 59, "N 2p": 23, "O 2p": 15, "H 1s": 1, "the rest": 2}, "shares_of_the_lowest_empty_state_percent": {"C 2p": 84, "O 2p": 5, "H 1s": 4, "F 2p": 1, "the rest": 6}}, "ground_state": {"method": "r²SCAN+rVV10", "program": "our DFT code", "energy_above_hull_meV_per_atom": 184, "magnetic_order": "none"}, "notes_on_the_results": {"notes": ["The remaining notes are on the crystal's structure and ground state.", "Its volume ends 6% smaller than in the measured structure from which it began. The calculation leaves out thermal and zero-point expansion."]}, "run_times": {"this_property": ["Our DFT code, r²SCAN+rVV10 single point with density of states (68 atoms, 54 k-points, 360-point k-mesh for the density of states): 2.0 min on 16 vCPUs (AMD EPYC)."]}}